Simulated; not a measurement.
{"formula": "Ba2Sn3O8", "space_group": "C2/m", "property": "point defect", "of": {"defect": "O vacancy", "site": ["O", "8j", 0.0929, 0.2169, 0.8853]}, "method": {"name": "DD-RSH-CAM supercell at one k-point, with the atoms held where r²SCAN left them after a search in PBEsol, and corrected for its size", "program": "VASP 6.6.1, with our DFT code for the band gap and the permittivities, and pydefect 0.10.1 for the correction", "known_error": "Seven anion vacancies' levels were 0.2 eV from measured ones on average."}, "notes": ["VASP then ran DD-RSH-CAM on three of the defect's structures and on the perfect cell, with the atoms held. Those are the states that were stable in r²SCAN or might become so, and the hybrid hasn't tested any other charge. The valence-band top is the perfect cell's highest level, moved by r²SCAN's step from its k-point to the true top, and the gap of 5.5 eV is DD-RSH-CAM's by our DFT code. These values leave out spin–orbit coupling, which hardly changes the ground state's gap. DD-RSH-CAM's share of exact exchange falls from 100% at short range to 28% at long range, which is the inverse of the crystal's electronic permittivity, and is half way between at 0.4 Å.", "In our tests on nine oxides of Zn, Cd or main-group metals, DD-RSH-CAM's gap was always wider than the measured one, by 0.7 eV on average. So this gap may be too wide, and levels may lie nearer one edge or both than is given.", "The remaining notes are on the crystal's structure and ground state.", "The gap in r²SCAN is typically 20 to 30% too narrow, by our tests."], "caution": "Some of these results are doubtful; see the notes after them.", "values": {"host_band_gap_eV": 5.52, "stable_charges": [2, 0], "further_charges_may_be_stable": true, "transition_levels": [{"charges": "+2/0", "above_valence_band_eV": 3.64, "below_conduction_band_eV": 1.88}]}, "structure": {"cell": {"a": 12.628, "b": 6.49, "c": 5.475, "beta": 110.01}, "sites": [["Ba", "4i", 0.2822, 0, 0.832], ["Sn", "2a", 0, 0, 0], ["Sn", "4h", 0, 0.2594, 0.5], ["O", "4i", 0.0914, 0, 0.4031], ["O", "4i", 0.3966, 0, 0.5215], ["O", "8j", 0.0929, 0.2169, 0.8853]], "relaxed_in": "r²SCAN", "starting_structure": "a calculated one, made by putting other elements into a structure from the Materials Project or the Crystallography Open Database and relaxing it with the learned potential PET-OMat"}, "ground_state": {"method": "r²SCAN", "program": "our DFT code", "energy_above_hull_meV_per_atom": 46, "magnetic_order": "none"}, "notes_on_the_results": {"notes": ["Charges from +2 to 0 were calculated, in a supercell of 65 atoms whose images lie 10.2 Å apart. There, at one mean-value k-point, away from Γ, VASP relaxed eight defect structures with PBEsol, and then, with r²SCAN, the best at each charge that the defect held. A relaxation stops, often at its first step in the second functional, once it is predicted to gain under 4 meV more in the first or 8 meV in the second, and that gain is counted. One that runs out of steps may have up to 50 meV left. The size correction (after Kumagai and Oba) uses a static permittivity of 9.3 to 10.4 by axis. Of three sites it is on the one that is lowest at a charge of +2, by 0.14 and 0.51 eV in PBEsol. Its other charges were started only there, and on another site its levels may differ.", "As the Fermi level rises through the gap, the defect's charge goes from +2 to 0. (+2/0) lies 3.64 eV above the valence-band top and 1.88 eV below the conduction-band bottom. It takes more than one electron at once, but there the charge +1 lies 0.04 eV higher, so near that a negative U isn't shown. No negative state was found to be stable in the gap.", "Counting from the valence-band top, the study from r²SCAN's energies, in HSE06's gap of 3.9 eV, has (+2/0) at 2.35 eV. That puts (+2/0) 1.52 eV below HSE06's conduction-band bottom.", "At a charge of +2, its 2 nearest Sn (at first 2.06 Å away) move about 0.25 Å outwards. At a charge of 0, its 2 nearest Sn (at first 2.06 Å away) move by up to 0.1 Å outwards and 0.2 Å inwards.", "At a charge of 0, DD-RSH-CAM leaves a force of 0.9 eV/Å, net of any in the perfect cell, on an atom, so that state might gain up to some tenths of an eV by relaxing.", "No run was made at a negative charge, since the search stops where PBEsol shows no level of the defect's own for more electrons, so such a state isn't ruled out."]}, "run_times": {"this_property": ["Our DFT code, r²SCAN DFPT permittivity and Born charges with their ground state (13 atoms, 48 k-points, further k-points of its own for the field's response): 17 s on 4 vCPUs (AMD EPYC 9R45).", "Our DFT code, RPA@r²SCAN dielectric matrix at one q-point with its ground state (13 atoms, 4 k-points, 879 empty bands, 150 eV screening cutoff): 28 s on 16 vCPUs (AMD EPYC).", "Our DFT code, DD-RSH-CAM single point (13 atoms, 48 k-points): 66 s on 16 vCPUs (AMD EPYC).", "Our DFT code, DD-RSH-CAM's screened stand-in single point with band energies (13 atoms, 48 k-points, bands at 3 k-points): 2.7 min on 16 vCPUs (AMD EPYC).", "Our DFT code, r²SCAN single point (13 atoms, 48 k-points): 6 s on 4 vCPUs (AMD EPYC 9R45).", "Our DFT code, HSE06 single point with band energies (13 atoms, 48 k-points, bands at 3 k-points): 82 s on 16 vCPUs (AMD EPYC).", "Our DFT code, r²SCAN single point with band energies (13 atoms, 100 k-points, bands at 4 k-points): 16 s on 4 vCPUs (AMD EPYC).", "Our DFT code, r²SCAN DFPT Γ-point phonons, permittivity and Born charges with their ground state (13 atoms, 48 k-points, further k-points of its own for the field's response): 29 s on 16 vCPUs (AMD EPYC).", "pydefect, finite-size charge corrections, 10 runs: 2 to 3 s each on 4 vCPUs (AMD EPYC), summing to 21 s.", "Its runs, timed or not, include those on the perfect crystal, and the semilocal search for the defect's structures."]}}